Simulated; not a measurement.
{"formula": "MgMo4Ir5", "space_group": "P4/mmm", "property": "plasma frequency and Fermi velocity", "method": {"name": "r²SCAN", "program": "The DFT code and BoltzTraP2 26.3.1", "known_error": "In our tests on 28 metals, its plasma frequencies missed the measured ones by 13% in the median and were mostly too high, most of all in the magnets Fe and FeSn, at 1.7 and 2.6 times the measured."}, "notes": ["BoltzTraP2 interpolated the bands from 364 irreducible k-points. The sums over the Fermi surface are at 300 K, without spin–orbit coupling. The plasma frequency is Drude's, unscreened. All electrons are taken to have one mean free path λ, which isn't calculated. Correlations that make electrons heavier are left out."], "structure": {"cell": {"a": 2.786, "c": 19.064}, "sites": [["Mg", "1a", 0, 0, 0], ["Mo", "2g", 0, 0, 0.1957], ["Mo", "2g", 0, 0, 0.3986], ["Ir", "1d", 0.5, 0.5, 0.5], ["Ir", "2h", 0.5, 0.5, 0.1015], ["Ir", "2h", 0.5, 0.5, 0.2989]], "relaxed_in": "r²SCAN", "starting_structure": "a calculated one from the Alexandria database"}, "values": {"plasma_frequency_eV": 6.4, "rms_fermi_velocity_1e5_m_per_s": 6.77, "resistivity_times_mean_free_path_1e-16_ohm_m2": 8.48, "lowest_plasma_frequency_eV": 4.83, "highest_plasma_frequency_eV": 7.06, "resistivity_times_mean_free_path_along_best_axis_1e-16_ohm_m2": 7.04, "resistivity_times_mean_free_path_along_worst_axis_1e-16_ohm_m2": 14.4}, "ground_state": {"method": "r²SCAN", "program": "dft", "energy_above_hull_meV_per_atom": 22, "magnetic_order": "none"}, "notes_on_the_results": {"notes": ["The plasma frequency is 7.06 eV in the ab plane and 4.83 along c, with a root mean square of 6.40. On their own k-mesh, these sums have 0.51 states per eV and atom at the Fermi level.", "The resistivity times λ is 7.04 × 10⁻¹⁶ Ω m² in the ab plane and 14.4 along c, with a harmonic mean of 8.48."]}, "run_times": {"this_property": ["r²SCAN single point with band energies (10 atoms, 288 k-points, bands at 77 k-points): 19 s on 4 vCPUs (AMD EPYC).", "r²SCAN single point with band energies, 4 runs (10 atoms, 288 k-points): from 12 s (bands at 165 k-points) to 16 s (bands at 320 k-points) on 16 vCPUs (AMD EPYC), summing to 54 s.", "BoltzTraP2, band interpolation and Boltzmann transport, 3 runs (10 atoms): from 10 s (14 bands, 77 irreducible k-points) to 17 s (14 bands, 364 irreducible k-points) on 4 vCPUs (AMD EPYC), summing to 42 s.", "Together these used 18 vCPU-minutes."]}}